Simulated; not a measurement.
{"material": "amorphous SiO₂/largely crystalline HfO₂ with an oxide layer of 75% Yb and 25% In", "family": "dipole layers between amorphous silica and largely crystalline hafnia", "design": {"dopant": "Yb", "codopant": "In", "share": 25}, "added_cations_1e14_per_cm2": {"In": 1.81, "Yb": 5.44}, "method": "Learned potentials made this structure. NEP89 quenched the two films, and PET-MAD relaxed them, and then, with every mass set to 25 u, melted the middle of the stack at 5000 K, held it at 3200 K for 4.5 ps, cooled it to 1400 K in 9 ps and then to 100 K, and relaxed it. r²SCAN in VASP at 420 eV (PAW, Γ point, dipole correction) then relaxed it for up to 12 steps, towards 0.12 eV/Å. Atoms tagged 0 stayed where the potentials put them, and those tagged 2 moved as one body. A threshold shift is the vacuum step of a blank, which is the same stack with a layer of HfO₂, less this stack's. The learned potential is poor for open 4f shells, so it melted Lu in place of Yb, and only the DFT relaxation tells the two apart. There Yb is trivalent, with its 4f electrons held in the core, so their levels are left out of the gap. Our DFT code has no PAW file of Eu, Gd or Yb with 4f in the core, so VASP calculated these cells. The undoped ones are our DFT code's.", "check_against_measurements": "This method missed its check: for six elements, differences between mean shifts were 0.32 V off, where 0.25 was allowed and predicting no change gives 0.44. That supports a large change's direction, and not its size. The other quantities are unchecked. No measured shift was compared for In. No measured shift was compared for Yb.", "limits": "There is no silicon channel, gate metal or fixed charge, and the layer was put at the interface by hand. The potentials have no explicit long-range electrostatics. PET-MAD's energies favour large dipoles more than r²SCAN's do, so it probably exaggerates differences between layers. The slab's free faces can set its gap. The melt's height is fixed by an assumed volume for each oxide, which the added thickness mostly repeats.", "note": "This is one small glass. Its step scatters from glass to glass by 0.6 to 1.2 V, depending on the layer, so only the mean of many is a prediction. A state's shares are of its weight inside VASP's PAW spheres, and another division would give other shares.", "zero_of_the_shifts": "The blank only adds HfO₂ to HfO₂, which should shift nothing, yet its vacuum step lies 0.26 ± 0.05 V from that of the stack with no layer, for an unknown cause. So the zero of these shifts is unsure by about that much, and those from the blank were mostly more negative than the measured ones. This layer's mean shift is negative from the blank and positive from the stack with no layer, so the calculation doesn't show which way it moves a threshold.", "threshold_shift_of_all_cells_V": {"mean": -0.165, "standard_error": 0.072, "cells": 125, "mean_from_the_stack_with_no_layer": 0.103}, "r2SCAN": {"vacuum_step_hafnia_less_silica_eV": -1.559, "slab_gap_eV": 3.673, "highest_filled_state_shares": {"O": 0.93, "Si": 0.0, "Hf": 0.0, "Yb": 0.05, "In": 0.01}, "lowest_empty_state_shares": {"O": 0.43, "Si": 0.05, "Hf": 0.01, "Yb": 0.04, "In": 0.47}, "threshold_shift_V": -0.06, "largest_force_left_eV_per_angstrom": 0.181, "dopants": {"In": {"effective_coordination_number": 4.31, "oxygen_bond_angstrom": 2.123, "share_of_its_oxygens_on_Si": 0.88, "share_of_its_oxygens_on_Hf": 0.0}, "Yb": {"effective_coordination_number": 5.09, "oxygen_bond_angstrom": 2.187, "share_of_its_oxygens_on_Si": 0.32, "share_of_its_oxygens_on_Hf": 0.55}}, "Si_O_Si_bridges": 40, "oxygens_on_one_Si": 16, "O_O_bonds": 0}, "structure_from_the_learned_potentials": {"cell_angstrom": [10.5, 10.5, 29.0], "elements": "O O O O O O Si Si O Si Si O Si Si O O O Si O O O O O Si O Si O O O O O O Si O O Si Si Si O Si O O O O Si O O O Si O O Si Si Si O Si O O O Si O Si O O O Si O O O Si O O O Hf O Hf O O Hf O O O O O Hf Hf O O O O O O Hf O Hf O O O O Hf O O O O O O Hf Hf Hf Hf O O Hf O O O Hf Hf O O O Hf O O O Hf Hf Hf O Hf O O O Hf Hf O O Hf O O O O O Hf O O Yb O O Yb O In Yb O O O O Yb In Yb O O Yb O", "tags": "01001011010111000000111110000110010111011001010100001110001000111111111121122112221212221211211211112221111212112222212221212222212112111211211111111111111111111111", "positions_angstrom": [[6.141, 8.973, 7.37], [0.948, 6.234, 12.207], [9.391, 1.949, 9.13], [10.166, 5.298, 6.324], [0.837, 7.616, 9.907], [6.963, 2.756, 8.482], [8.335, 3.227, 9.257], [8.951, 9.098, 15.333], [1.742, 6.793, 5.552], [3.879, 10.247, 10.507], [8.683, 5.002, 6.93], [8.83, 0.42, 11.307], [1.9, 2.615, 12.309], [3.465, 8.837, 14.895], [5.403, 3.307, 6.524], [3.148, 7.397, 7.729], [1.824, 9.548, 8.053], [3.17, 6.574, 6.324], [3.683, 3.306, 8.502], [4.172, 9.455, 9.119], [4.967, 9.883, 11.692], [1.687, 3.952, 13.229], [3.914, 6.554, 10.344], [3.707, 2.933, 10.068], [2.523, 9.557, 11.115], [0.199, 6.823, 6.074], [8.494, 9.266, 6.646], [4.538, 7.1, 5.596], [6.724, 8.22, 5.075], [5.357, 0.969, 13.944], [8.814, 5.097, 18.281], [7.877, 6.436, 6.708], [0.592, 8.653, 8.64], [2.257, 3.114, 10.794], [10.077, 9.801, 9.123], [9.018, 0.41, 9.662], [10.47, 7.204, 11.239], [5.577, 10.105, 13.169], [7.638, 0.006, 8.884], [7.854, 5.441, 11.14], [5.012, 8.976, 14.232], [3.407, 5.007, 6.576], [8.854, 4.558, 8.503], [10.191, 8.543, 12.046], [5.357, 8.448, 6.013], [9.169, 6.341, 10.841], [4.016, 9.436, 6.355], [3.503, 2.362, 15.393], [8.147, 7.855, 5.864], [7.968, 3.675, 6.244], [6.979, 1.038, 6.537], [7.304, 10.127, 7.358], [4.343, 2.217, 14.019], [5.094, 5.535, 10.015], [7.155, 9.807, 13.0], [4.506, 4.257, 7.491], [0.11, 7.644, 7.476], [5.345, 5.358, 8.405], [7.41, 5.577, 12.672], [3.329, 9.028, 7.803], [9.567, 7.525, 5.096], [6.842, 2.643, 6.872], [8.071, 3.836, 10.757], [9.508, 10.124, 14.023], [4.032, 1.334, 10.225], [8.44, 0.357, 12.917], [4.783, 4.024, 10.662], [1.858, 7.963, 18.022], [6.576, 6.082, 10.397], [0.558, 5.124, 13.496], [8.33, 7.767, 14.779], [0.759, 1.492, 12.394], [10.429, 3.558, 23.924], [3.509, 9.237, 18.603], [1.326, 5.411, 18.201], [10.427, 10.248, 22.398], [5.178, 9.13, 22.111], [6.923, 5.334, 20.311], [5.329, 6.704, 19.683], [5.177, 6.408, 21.912], [5.178, 3.878, 22.102], [6.926, 3.559, 23.921], [5.02, 2.781, 18.072], [8.677, 9.133, 22.105], [3.567, 4.055, 18.457], [6.928, 4.997, 22.392], [10.43, 6.364, 23.863], [10.425, 1.115, 23.875], [6.906, 0.038, 20.193], [1.677, 9.128, 22.106], [10.473, 5.222, 20.305], [3.277, 5.248, 20.137], [1.677, 7.656, 23.495], [10.286, 7.702, 19.544], [1.902, 6.44, 16.497], [8.678, 3.883, 22.109], [5.012, 0.146, 18.252], [3.452, 7.415, 15.667], [8.827, 10.28, 18.396], [5.256, 1.493, 19.732], [5.185, 1.157, 21.914], [8.678, 6.41, 21.909], [3.425, 8.804, 23.925], [10.183, 8.894, 16.41], [3.358, 10.471, 20.259], [1.76, 0.115, 18.186], [2.156, 1.338, 16.454], [1.678, 2.409, 23.5], [8.631, 6.378, 19.825], [5.177, 7.657, 23.498], [7.22, 7.707, 19.365], [1.765, 2.752, 18.039], [10.43, 4.995, 22.392], [3.428, 6.361, 23.867], [1.682, 6.405, 21.909], [10.426, 8.805, 23.922], [3.428, 10.242, 22.397], [0.081, 9.313, 18.388], [6.927, 6.365, 23.866], [6.928, 8.806, 23.924], [8.679, 1.163, 21.914], [1.756, 1.42, 19.87], [1.68, 3.876, 22.105], [7.824, 10.068, 16.058], [3.429, 3.556, 23.922], [3.429, 4.994, 22.392], [8.677, 7.66, 23.494], [5.179, 2.411, 23.496], [3.43, 1.114, 23.867], [8.715, 1.284, 19.761], [1.674, 1.156, 21.917], [5.07, 8.09, 18.14], [3.442, 2.55, 20.017], [6.928, 10.248, 22.399], [10.432, 3.874, 18.655], [0.091, 10.46, 20.218], [4.452, 6.567, 13.211], [8.678, 2.41, 23.501], [2.411, 8.778, 13.641], [0.006, 2.527, 20.128], [6.932, 1.116, 23.874], [5.226, 5.314, 18.309], [6.313, 5.6, 15.156], [1.682, 6.652, 19.823], [3.426, 7.776, 20.037], [1.03, 5.916, 14.846], [4.354, 5.191, 14.768], [9.61, 4.531, 13.633], [3.17, 4.936, 16.575], [6.597, 7.131, 13.827], [3.087, 10.017, 15.932], [3.081, 7.422, 11.954], [6.946, 3.885, 17.924], [5.242, 3.518, 13.789], [7.065, 2.497, 19.622], [8.171, 1.761, 13.647], [9.17, 2.411, 17.983], [8.84, 1.522, 15.897], [1.005, 9.999, 12.598], [7.521, 3.902, 14.052], [3.267, 1.902, 12.852], [7.531, 3.148, 16.028], [6.802, 9.451, 18.147], [0.466, 1.495, 15.695]]}, "structure_after_r2SCAN": {"cell_angstrom": [10.5, 10.5, 29.0], "elements": "O O O O O O Si Si O Si Si O Si Si O O O Si O O O O O Si O Si O O O O O O Si O O Si Si Si O Si O O O O Si O O O Si O O Si Si Si O Si O O O Si O Si O O O Si O O O Si O O O Hf O Hf O O Hf O O O O O Hf Hf O O O O O O Hf O Hf O O O O Hf O O O O O O Hf Hf Hf Hf O O Hf O O O Hf Hf O O O Hf O O O Hf Hf Hf O Hf O O O Hf Hf O O Hf O O O O O Hf O O Yb O O Yb O In Yb O O O O Yb In Yb O O Yb O", "tags": "01001011010111000000111110000110010111011001010100001110001000111111111121122112221212221211211211112221111212112222212221212222212112111211211111111111111111111111", "positions_angstrom": [[6.141, 8.973, 7.37], [1.16, 6.22, 12.137], [9.391, 1.949, 9.13], [10.166, 5.298, 6.324], [0.93, 7.634, 9.876], [6.963, 2.756, 8.482], [8.344, 3.225, 9.261], [9.212, 9.071, 15.237], [1.742, 6.793, 5.552], [4.001, 10.259, 10.504], [8.683, 5.002, 6.93], [8.964, 0.419, 11.277], [2.054, 2.603, 12.304], [3.744, 8.947, 14.865], [5.403, 3.307, 6.524], [3.148, 7.397, 7.729], [1.824, 9.548, 8.053], [3.17, 6.574, 6.324], [3.683, 3.306, 8.502], [4.172, 9.455, 9.119], [5.189, 9.894, 11.59], [1.918, 3.952, 13.223], [4.032, 6.587, 10.372], [3.784, 2.932, 10.058], [2.69, 9.566, 11.193], [0.199, 6.823, 6.074], [8.494, 9.266, 6.646], [4.538, 7.1, 5.596], [6.724, 8.22, 5.075], [5.581, 0.947, 13.831], [9.221, 5.318, 18.06], [7.877, 6.436, 6.708], [0.592, 8.653, 8.64], [2.339, 3.106, 10.783], [10.077, 9.801, 9.123], [9.036, 0.412, 9.639], [10.618, 7.175, 11.216], [5.816, 10.087, 13.055], [7.638, 0.006, 8.884], [7.973, 5.456, 11.118], [5.243, 8.978, 14.121], [3.407, 5.007, 6.576], [8.854, 4.558, 8.503], [10.358, 8.494, 12.064], [5.357, 8.448, 6.013], [9.32, 6.308, 10.81], [4.016, 9.436, 6.355], [3.857, 2.569, 15.229], [8.147, 7.855, 5.864], [7.968, 3.675, 6.244], [6.979, 1.038, 6.537], [7.304, 10.127, 7.358], [4.633, 2.234, 13.835], [5.18, 5.54, 10.02], [7.389, 9.771, 12.949], [4.506, 4.257, 7.491], [0.11, 7.644, 7.476], [5.345, 5.358, 8.405], [7.591, 5.629, 12.663], [3.329, 9.028, 7.803], [9.567, 7.525, 5.096], [6.842, 2.643, 6.872], [8.138, 3.83, 10.774], [9.746, 10.115, 13.959], [4.143, 1.343, 10.205], [8.645, 0.347, 12.883], [4.86, 4.024, 10.642], [2.21, 8.192, 17.856], [6.686, 6.052, 10.361], [0.809, 5.152, 13.446], [8.613, 7.707, 14.741], [0.916, 1.488, 12.412], [10.841, 3.776, 23.689], [3.913, 9.443, 18.369], [1.682, 5.64, 18.055], [10.839, 10.466, 22.164], [5.59, 9.348, 21.876], [7.335, 5.558, 20.088], [5.749, 6.932, 19.474], [5.589, 6.626, 21.677], [5.59, 4.096, 21.867], [7.338, 3.777, 23.686], [5.416, 3.01, 17.881], [9.089, 9.351, 21.871], [3.967, 4.264, 18.3], [7.339, 5.215, 22.157], [10.842, 6.582, 23.629], [10.837, 1.333, 23.641], [7.351, 0.266, 19.968], [2.088, 9.346, 21.872], [10.852, 5.439, 20.103], [3.643, 5.455, 19.949], [2.089, 7.874, 23.261], [10.667, 7.929, 19.37], [2.205, 6.609, 16.36], [9.09, 4.101, 21.875], [5.412, 0.368, 18.058], [3.788, 7.564, 15.683], [9.263, 10.63, 18.064], [5.668, 1.716, 19.508], [5.597, 1.375, 21.68], [9.089, 6.629, 21.674], [3.836, 9.022, 23.691], [10.469, 8.939, 16.298], [3.749, 10.671, 20.034], [2.127, 0.319, 18.01], [2.508, 1.53, 16.317], [2.089, 2.627, 23.266], [9.04, 6.59, 19.606], [5.589, 7.875, 23.264], [7.637, 7.918, 19.16], [2.146, 2.953, 17.854], [10.842, 5.213, 22.158], [3.84, 6.58, 23.633], [2.094, 6.624, 21.675], [10.838, 9.024, 23.688], [3.839, 10.46, 22.163], [0.466, 9.517, 18.204], [7.339, 6.583, 23.632], [7.34, 9.024, 23.69], [9.09, 1.381, 21.68], [2.158, 1.629, 19.667], [2.091, 4.094, 21.871], [8.067, 10.038, 15.922], [3.841, 3.774, 23.688], [3.84, 5.212, 22.158], [9.089, 7.879, 23.259], [5.591, 2.629, 23.262], [3.842, 1.332, 23.632], [9.129, 1.538, 19.546], [2.086, 1.374, 21.683], [5.493, 8.319, 17.947], [3.841, 2.744, 19.808], [7.34, 10.467, 22.165], [10.83, 4.097, 18.479], [0.451, 10.673, 19.998], [4.637, 6.522, 13.244], [9.09, 2.628, 23.266], [2.603, 8.831, 13.701], [0.418, 2.746, 19.946], [7.344, 1.334, 23.64], [5.587, 5.538, 18.138], [6.537, 5.486, 15.16], [2.082, 6.887, 19.631], [3.839, 7.975, 19.794], [1.338, 5.996, 14.741], [4.595, 5.018, 14.671], [9.858, 4.565, 13.588], [3.45, 5.078, 16.465], [6.782, 7.103, 13.909], [3.476, 10.188, 15.875], [3.255, 7.431, 12.017], [7.32, 4.129, 17.674], [5.574, 3.488, 13.526], [7.472, 2.717, 19.379], [8.409, 1.744, 13.617], [9.601, 2.661, 17.804], [9.19, 1.512, 15.914], [1.148, 9.984, 12.623], [7.803, 3.865, 13.946], [3.454, 1.893, 12.782], [7.862, 3.116, 15.911], [7.205, 9.661, 17.98], [0.82, 1.545, 15.564]]}, "run_times": ["melt and quench of 2 cells with the learned potential PET-MAD, 64 runs (164 atoms): 4,088 to 6,541 s each on 4 vCPUs (AMD EPYC).", "r²SCAN relaxation in VASP, 127 runs (164 atoms): 902 to 9,894 s each on 16 vCPUs (AMD EPYC, Intel Xeon).", "HSE06 single point in VASP, 4 runs (164 atoms): 1,234 to 2,274 s each on 16 vCPUs (AMD EPYC).", "r²SCAN relaxation in VASP, with no result as it passed its time limit: 24,004 s on 16 vCPUs (AMD EPYC)."]}